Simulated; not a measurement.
{"formula": "LiMgTl", "space_group": "P6_3/mmc", "property": "orbital make-up of the electronic states", "method": {"name": "r²SCAN, with Löwdin's projections of the states", "program": "our DFT code", "known_error": "In our tests on 61 crystals, our DFT code and VASP agreed within 0.05 eV on a centre and 1 point on a share nine times in ten, but another choice of orbitals often changes a share by 10 to 60% of itself, and typically moves a centre by 0.1 eV, or by 0.3 for an early metal's d and 0.7 for a metal's p."}, "notes": ["Our DFT code projects the states on free atoms' orbitals, made orthogonal by Löwdin's method, and our own script averages over energy, so counts and shares are approximate.", "A shell's centre is the mean energy of the middle 80% of its filled states, over all its element's atoms, and its marks are the means around their 10% and 90% points. Its count includes its share of the bonds, so a formally empty shell has one too.", "Energies are from the Fermi level, and states are counted down to −17 eV. A shell may have gaps between its marks, so its centre is a mean and needn't be a level. Weight in a distant band can pull a mark far out, and the centre too.", "Densities of states are of both spins, and are converged to about 5%, except beside narrow peaks and in dips. Those at the Fermi level are averaged over about 0.1 eV, so beside a steep edge they take in its tail.", "The rest of the states lies in shells that aren't named, such as most elements' outer s, or in no orbital, as between the atoms. Most metals' empty p shells aren't projected on, so their neighbours' counts and shares take in part of that weight.", "These states are calculated without spin–orbit coupling, which would split Tl 6p."], "values": {"filled_shells": {"Tl 6s": {"electrons_per_atom": 1.7, "centre_eV": -6.77, "lower_mark_eV": -8.2, "upper_mark_eV": -2.5}, "Tl 6p": {"electrons_per_atom": 3.1, "centre_eV": -2.04, "lower_mark_eV": -4.6, "upper_mark_eV": -0.5}}, "states_at_the_fermi_level_per_eV_per_atom": 0.31, "mean_states_per_eV_per_atom_in_ranges_from_the_fermi_level": {"−1.5 to 0 eV": 0.33, "−0.3 to 0 eV": 0.28, "0 to 0.3 eV": 0.34, "0 to 1.5 eV": 0.31}, "shares_at_the_fermi_level_percent": {"Tl 6p": 75, "Tl 6s": 6, "the rest": 19}, "states_at_the_fermi_level_per_eV_per_atom_of_its_element": {"Tl 6s": 0.056, "Tl 6p": 0.7}}, "structure": {"cell": {"a": 4.832, "c": 6.095}, "sites": [["Li", "2c", "1/3", "2/3", 0.25], ["Mg", "2a", 0, 0, 0], ["Tl", "2d", "1/3", "2/3", 0.75]], "relaxed_in": "r²SCAN", "starting_structure": "a calculated one from the Open Quantum Materials Database"}, "ground_state": {"method": "r²SCAN", "program": "our DFT code", "energy_above_hull_meV_per_atom": 0, "magnetic_order": "none"}, "notes_on_the_results": {"notes": ["Within 1.5 eV of the Fermi level the density of states, per eV and atom and averaged over about 0.1 eV, is highest (0.39) at the lower end of that range. Within 1.5 eV of the Fermi level it is lowest (0.25) at +0.80 eV."]}, "run_times": {"this_property": ["Our DFT code, r²SCAN single point with density of states (6 atoms, 486 k-points, 2,816-point k-mesh for the density of states): 46 s on 4 vCPUs (Intel Xeon)."]}}